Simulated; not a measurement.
{"formula": "LaGaO3", "space_group": "R-3c", "property": "core-level shift in X-ray photoemission", "of": {"line": "La 3d", "reference": "fcc lanthanum, in space group 225"}, "method": {"name": "r²SCAN without spin–orbit coupling, with a core electron taken out of one atom in a supercell of 80 atoms, and the valence electrons relaxed (ΔSCF). Our own script subtracts the reference crystal's result", "program": "VASP 6.6.1, with our DFT code and pydefect 0.10.1 for a charged supercell's images", "known_error": "We have set no line of La against a measurement, and it may miss by more than other elements' did. In our tests on 16 lines of oxides with a gap, 11 shifts were 0.4 to 1.5 eV above the measured ones, by 1.1 on average, and the others, which were Ti's and those of the narrow-gap Bi₂O₂Se, were up to 0.8 below them."}, "notes": ["The hole leaves the supercell charged. The screening part includes a correction of +0.46 eV for its periodic images, with the electrons' permittivity of 4.5 to 4.7 that our DFT code gives in r²SCAN.", "Counted from the valence band's top, as the known error's measurements of such crystals are too, a shift tells as much of that top as of the atom's charge. Counted from the Fermi level, as most spectra are, the line would lie higher by up to that top's real distance from the conduction band. The top is r²SCAN's, whose error differs between kinds of state, so a small shift between two crystals with unlike tops may be the functional's.", "A real line of La is often split, since a hole can change the filling of the f shell or couple to it, and this gives only one energy for it. The shell needn't screen the hole here as it does in the reference, which can itself shift the line by 1 eV or more. In our tests, a second code's shift was 0.7 eV lower than VASP's for La in LaN, and 1.2 for Ce in CeO₂.", "A positive shift is a higher binding energy than the reference's. The initial-state part is from the level's depth in the ground state, and the screening part is positive where the hole is screened less well than in the reference. Satellites, vibrations and surfaces are left out.", "The level's depth is from the crystal's own cell, and the screening part from two runs of the supercell with the same settings, with the hole and without. There the hole's atom is a species of its own, and the others may have softer PAW files.", "The reference was calculated at its structure as relaxed in r²SCAN.", "The remaining notes are on the crystal's structure and ground state.", "The gap in r²SCAN is typically 20 to 30% too narrow, by our tests."], "structure": {"cell": {"a": 5.531, "c": 13.351}, "sites": [["La", "6a", 0, 0, 0.25], ["Ga", "6b", 0, 0, 0], ["O", "18e", 0.4389, 0, 0.25]], "relaxed_in": "r²SCAN", "starting_structure": "a calculated one from the Materials Project"}, "values": {"binding_energy_shift_eV": 0.74, "initial_state_part_eV": -3.08, "screening_part_eV": 3.81, "counted_from": "the valence band's top", "reference_counted_from": "the Fermi level"}, "ground_state": {"method": "r²SCAN", "program": "our DFT code", "energy_above_hull_meV_per_atom": 0, "magnetic_order": "none"}, "notes_on_the_results": {"notes": ["Only the shift is given, since we have no measured line of the reference to set a scale."]}, "run_times": {"this_property": ["Our DFT code, r²SCAN DFPT permittivity and Born charges with their ground state (10 atoms, 80 k-points, 80-point k-mesh for the density and further k-points of its own for the field's response): 11 s on 4 vCPUs (AMD EPYC 9R45).", "pydefect, image-charge correction: 1 s on 4 vCPUs (AMD EPYC).", "Its runs, timed or not, include those on its reference."]}}